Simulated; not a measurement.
{"material": "A free film of tetragonal (P4₂/nmc) ZrO2 with (112) faces, 8 layers of cations thick, at its crystal's own lattice, with 3 × (H2O taken up) on each face of the cell", "series": ["A free film of tetragonal (P4₂/nmc) ZrO2 with (112) faces, 8 layers of cations thick, at its crystal's own lattice, with both faces ended alike. What changes is the ending.", "A free film of a compound in the phase tetragonal (P4₂/nmc) with (112) faces, 8 layers of cations thick, at its crystal's own lattice, with 3 × (H2O taken up) on each face of the cell. What changes is the compound.", "A free film of ZrO2 with faces that come from the fluorite cube's {110}, 8 layers of cations thick, at its crystal's own lattice, with 3 × (H2O taken up) on each face of the cell. What changes is the phase and its face.", "A free film of tetragonal (P4₂/nmc) ZrO2 with (112) faces, 8 layers of cations thick, at its crystal's own lattice, with n × (H2O taken up) on each face of the cell. What changes is the number n."], "method": "Plane-wave PAW DFT in VASP 6.6.1, with static nuclei and a 600 eV cutoff, on a neutral periodic film of Zr16O38H12 with 14 Å of vacuum and a dipole correction. It was cut from the crystal's r²SCAN+rVV10 structure (indexed on a cell of 3.595, 3.595 and 5.204 Å at 90.0°, 90.0° and 90.0°), with a face of 5.084 × 7.275 Å at 90.0°. Energies are on a 2×1 k-mesh that is shifted off Γ. Levels are on a 2×2 one with Γ, which can miss a band's edge, and so are HSE06's energies, as differences from r²SCAN+rVV10's. One-shot HSE06 is HSE06's energy and levels on r²SCAN+rVV10's orbitals, without self-consistency. There is no vibrational energy, substrate or electrode. The learned potential PET-MAD, with an electrostatic term of ours, relaxed 633 arrangements of a face on 1 cut of the crystal, with the inside held, and then 64 whole films. It also relaxed 5 starts made from the forms that like films take at another thickness or strain, in a smaller cell or in a like compound. With steps from PET-MAD, r²SCAN+rVV10 relaxed 4 structures, and this is the lowest that keeps the phase. The others ended +0.09, -0.42 and -1.03 eV from it. One that only DFT keeps may have little or no barrier against leaving its phase. No larger cell was searched, and no other phase unless this film or a like one fell into it. Every atom was free, with no symmetry. The other functionals' values are single points on that structure and on its crystal's. By our own marks, a film keeps its phase if at most a twentieth of its middle layers' bonds break, as few are new, and as vectors they lie within 0.3 Å of the crystal's on average, and keep 40% of the differences between their lengths. A bond that moves by over 1.2 Å counts as broken.", "known_errors": ["r²SCAN+rVV10's adsorption energies of water, with no vibrations, against 10 heats measured on oxides' powders: 39% off on average (our mark is 25%), and 10 are too large in size; the changes between them are 59% off (mark 50%), and 26 of 33 go the right way. This missed our marks.", "r²SCAN+rVV10's adsorption energies of water and ammonia, with no vibrations, against 6 from thermal desorption off single faces of TiO2 and MgO: 24% off on average (our mark is 25%), and 5 are too large in size; the changes between them are 40% off (mark 50%), and 6 of 6 go the right way. This met our marks.", "r²SCAN+rVV10's surface energies with water, against 7 measured on powders: 62% off on average (our mark is 25%), and 0 are too large in size; the changes between them are 92% off (mark 50%), and 13 of 17 go the right way. This missed our marks.", "The crystals' ionisation energies in HSE06, one-shot or self-consistent, against 9 from photoemission on oxides and GaN: 7% off on average (our mark is 10%), and 3 are too large in size; the changes between them are 71% off (mark 50%), and 24 of 27 go the right way. This missed our marks.", "A search with twice the effort, from another seed, found a lower form, by over 0.02 J/m², in 3 of 34 films with an ending or moved ions that keep their phase. The largest gain was 0.09 J/m², or 8% of their mean surface energy.", "The records give the forms so found, but a film with no such start may have missed as much.", "With hydrogen on the faces, the levels depend on which of several nearly tied arrangements is lowest. In 33 of our first 94 watered films with several forms, those within 0.1 eV of each other differed by over 0.5 eV in the vacuum's step, and by up to 1.9 eV, or 30% of an ionisation energy.", "In PBEsol, Quantum ESPRESSO's energies for each area differ from VASP's by 1.1% on average, in 82 of our bare films.", "On average over the 319 of our bare ZrO2 films that had both, one-shot HSE06 differs from self-consistent HSE06 by 0.2% in the energy for each area, +0.05 eV (+0.6%) in the ionisation energy and +0.12 eV (+2.4%) in the gap."], "doubts": ["Some of these results are doubtful; see the notes after them."], "thickness_at_the_crystal's_density_nm": 1.45, "r²SCAN+rVV10_phase": "Of the 96 bonds that its middle has as cut, it has broken 2, and it has made 0 new. As vectors they lie 0.11 Å from the crystal's, and have 110% of the differences between their lengths. The coordination there is 6.4. So it keeps its phase. It is only metastable, as another film that was found lies 1.03 eV a cell (64 meV per cation) lower in r²SCAN+rVV10, at the same lattice. Of the 96 bonds that that one's middle has as cut, it has broken 12, and it has made 0 new. As vectors they lie 0.51 Å from the crystal's, and have 123% of the differences between their lengths. The coordination there is 6.7. So it has left its phase, as it was cut. Of the compound's crystals that we calculated, each turned and strained to fit, the nearest to its middle is polar orthorhombic (Pca2₁), with the atoms a root-mean-square 0.04 Å off, and the next is non-polar orthorhombic (Pbcn), at 0.35 Å.", "energies": {"about": "The film's energy over that of its crystal and the gases, for the area of its two faces, so it's their mean. The cell takes up 6 H2O, as free molecules at 0 K.", "surface_energy_J_per_m2": {"r²SCAN+rVV10": -0.182, "r²SCAN": -0.262, "PBEsol": -0.276, "LDA": -0.47, "one-shot HSE06": -0.211}, "the_compound's_usual_phase": "monoclinic (P2₁/c)", "the_film's_energy_over_that_phase's_crystal_and_the_gases_meV_per_cation": {"r²SCAN+rVV10": 8.2, "r²SCAN": 4.1, "PBEsol": -1.1, "LDA": -80.7, "one-shot HSE06": 35.7}, "its_own_crystal's_part_of_that_meV_per_cation": {"r²SCAN+rVV10": 60.9, "r²SCAN": 79.8, "PBEsol": 78.7, "LDA": 54.7, "one-shot HSE06": 96.6}, "coverage": "8.11 × (H2O taken up) per nm²", "energy_of_the_change_from_the_bare_film_eV": {"for": "each (H2O taken up)", "r²SCAN+rVV10": -1.609, "r²SCAN": -1.476, "PBEsol": -1.417, "LDA": -1.774, "one-shot HSE06": -1.342, "methods_agree_on_the_sign": "yes"}}, "r²SCAN+rVV10_stress": {"about": "The film's stress beyond its crystal's, as the mean of its two faces. It's positive where a face would shrink, and x is along the cell's first axis.", "surface_stress_N_per_m": {"xx": -1.03, "yy": 0.63, "xy": 0.14}}, "levels_eV": {"the_top's_vacuum_over_the_bottom's": {"r²SCAN+rVV10": 0.0, "r²SCAN": 0.0, "PBEsol": 0.0, "LDA": 0.0}, "about_the_edges": "Against the vacuum beside each face. The film's own edges are its last filled and first empty levels, wherever in the film they lie. The crystal's edges are those of the bulk, placed by the mean potential at the middle layers' cations, so they leave out surface states and confinement.", "the_film's_own_edges": {"r²SCAN+rVV10": {"top": {"ionisation_energy": 7.28, "electron_affinity": 2.48}, "bottom": {"ionisation_energy": 7.27, "electron_affinity": 2.48}, "gap": 4.8}, "one-shot HSE06": {"top": {"ionisation_energy": 8.02, "electron_affinity": 1.99}, "bottom": {"ionisation_energy": 8.01, "electron_affinity": 1.98}, "gap": 6.03}}, "the_crystal's_edges": {"r²SCAN+rVV10": {"top": {"ionisation_energy": 7.24, "electron_affinity": 2.65}, "bottom": {"ionisation_energy": 7.23, "electron_affinity": 2.65}, "gap": 4.58}, "one-shot HSE06": {"top": {"ionisation_energy": 7.96, "electron_affinity": 2.16}, "bottom": {"ionisation_energy": 7.96, "electron_affinity": 2.16}, "gap": 5.8}}, "change_in_the_crystal's_ionisation_energy_from_the_bare_film_as_the_faces'_mean": {"r²SCAN+rVV10": 0.15, "one-shot HSE06": 0.14, "methods_agree_on_the_sign": "yes"}}, "r²SCAN+rVV10_structure": {"about": "Coordinations are Hoppe's effective ones, with their weighted bond lengths. An anion's charge is Bader's, with its hydrogens'. A face's anions are those down to 1.2 Å under its outer layer of cations.", "space_group_within_0.05_A": "P-1", "its_cut_leaves_two_like_faces": true, "the_crystal": {"coordination": 6.7, "bond_A": 2.156, "bader_charge_e": 2.69, "anions": ["8 O on 4 cations at 2.23 Å, -1.34 e"]}, "layers_of_cations_from_the_top": {"coordination": [5.9, 6.4, 6.4, 6.4, 6.4, 6.4, 6.4, 5.9], "bond_A": [2.097, 2.143, 2.144, 2.146, 2.146, 2.144, 2.143, 2.098], "bader_charge_e": [2.69, 2.69, 2.69, 2.68, 2.68, 2.68, 2.69, 2.69]}, "spacings_between_them_A": [1.703, 1.918, 1.79, 1.854, 1.79, 1.917, 1.704], "their_changes_from_the_crystal's_percent": [-6.3, 5.5, -1.6, 2.0, -1.6, 5.4, -6.3], "each_face's_anions_and_any_foreign_ones_inside": {"top": ["2 O on 3 cations at 2.08 Å, -1.32 e", "2 OH on 1 cation at 2.02 Å, -0.67 e", "1 OH on 2 cations at 2.20 Å, -0.70 e", "1 OH on 3 cations at 2.31 Å, -0.71 e", "1 OH2 on 0 cations, -0.00 e"], "bottom": ["2 O on 3 cations at 2.08 Å, -1.32 e", "2 OH on 1 cation at 2.02 Å, -0.67 e", "1 OH on 2 cations at 2.20 Å, -0.70 e", "1 OH on 3 cations at 2.31 Å, -0.71 e", "1 OH2 on 0 cations, -0.00 e"]}, "cell_A": [[5.084, 0.0, 0.0], [0.0, 7.275, 0.0], [0.0, 0.0, 31.8]], "fractional_positions": {"H": "0.1532 0.3892 0.7804; 0.6537 0.6784 0.7789; 0.6967 0.4709 0.7769; 0.9198 0.9701 0.7748; 0.3834 0.5861 0.7355; 0.5927 0.1245 0.7339; 0.9078 0.7591 0.2661; 0.1172 0.2980 0.2645; 0.5812 0.9144 0.2251; 0.8037 0.4139 0.2231; 0.8468 0.2065 0.2211; 0.3468 0.4952 0.2196", "O": "0.5570 0.5622 0.7799; 0.0189 0.3303 0.7637; 0.8632 0.8707 0.7570; 0.2687 0.5972 0.7101; 0.6318 0.1915 0.7086; 0.7766 0.5684 0.6916; 0.1606 0.0682 0.6912; 0.6989 0.8699 0.6560; 0.2351 0.3661 0.6476; 0.2146 0.7914 0.6393; 0.7332 0.3058 0.6371; 0.7376 0.6120 0.5931; 0.2343 0.0978 0.5927; 0.7397 0.0461 0.5809; 0.2354 0.5525 0.5784; 0.7440 0.3477 0.5355; 0.2536 0.8472 0.5342; 0.2466 0.2924 0.5232; 0.7537 0.7916 0.5226; 0.7463 0.0920 0.4775; 0.2533 0.5911 0.4768; 0.2464 0.0365 0.4657; 0.7558 0.5357 0.4646; 0.2644 0.3312 0.4216; 0.7603 0.8375 0.4191; 0.2658 0.7858 0.4073; 0.7624 0.2717 0.4069; 0.7670 0.5779 0.3629; 0.2857 0.0921 0.3607; 0.2651 0.5176 0.3524; 0.8014 0.0136 0.3441; 0.3398 0.8154 0.3088; 0.7239 0.3151 0.3084; 0.8684 0.6921 0.2914; 0.2319 0.2865 0.2900; 0.6376 0.0135 0.2430; 0.4813 0.5538 0.2363; 0.9435 0.3227 0.2201", "Zr": "0.9936 0.3343 0.7005; 0.9896 0.8139 0.6982; 0.4640 0.0927 0.6465; 0.5015 0.5832 0.6449; 0.9912 0.3263 0.5869; 0.0004 0.8279 0.5840; 0.5022 0.0727 0.5293; 0.4940 0.5704 0.5291; 0.0061 0.3131 0.4709; 0.9979 0.8109 0.4708; 0.4998 0.0556 0.4160; 0.5090 0.5573 0.4131; 0.9989 0.3003 0.3551; 0.0363 0.7907 0.3534; 0.5108 0.0696 0.3019; 0.5067 0.5492 0.2996"}}, "notes_on_the_results": {"doubts": ["Any faces with which it leaves its phase are passed over, so its faces needn't be those that it has at other thicknesses.", "The bare film that its change counts from is only metastable, 0.11 J/m² over one that has left the phase, in r²SCAN+rVV10.", "No barrier towards the lower film was calculated, so this one may only rest on a shoulder on the way there.", "Some of its molecules are on no cation, and can turn at little cost, so its levels and the vacuum's step are those of just one of many nearly tied arrangements."]}, "run_times": ["a crystal's r²SCAN+rVV10 relaxation in VASP, with steps from PET-MAD, 10 runs (12 to 24 atoms): 274 to 1,537 s each on 16 vCPUs (AMD EPYC, Intel Xeon).", "a search of the faces with the learned potential PET-MAD, 5 runs (48 to 66 atoms): 255 to 931 s each on 16 vCPUs (AMD EPYC, Intel Xeon).", "a film's r²SCAN+rVV10 relaxation in VASP, with steps from PET-MAD, 8 runs (48 to 66 atoms): 267 to 1,431 s each on 16 vCPUs (AMD EPYC, Intel Xeon).", "relaxations with the learned potential PET-MAD, 4 runs (48 to 66 atoms): 80 to 134 s each on 8 vCPUs (AMD EPYC, Intel Xeon).", "a film's single points in VASP, in r²SCAN+rVV10, r²SCAN, PBEsol and the LDA, with Bader's charges by critic2, 2 runs (48 to 66 atoms): 713 to 853 s each on 16 vCPUs (AMD EPYC).", "a film's one-shot HSE06 single point in VASP, after one in r²SCAN+rVV10, 2 runs (48 to 66 atoms): 776 to 1,173 s each on 16 vCPUs (AMD EPYC).", "a crystal's single points in VASP, in r²SCAN+rVV10, r²SCAN, PBEsol and the LDA, with Bader's charges by critic2 (12 atoms): 152 s on 8 vCPUs (Intel Xeon).", "a crystal's one-shot HSE06 single point in VASP, after one in r²SCAN+rVV10, 3 runs (12 atoms): 183 to 213 s each on 8 vCPUs (AMD EPYC).", "a crystal's single points in VASP, in r²SCAN+rVV10, r²SCAN, PBEsol and the LDA, with Bader's charges by critic2, 2 runs (12 atoms): 155 to 179 s each on 16 vCPUs (AMD EPYC).", "a film's HSE06 single point in VASP, after one in r²SCAN+rVV10 (48 atoms): 4,125 s on 32 vCPUs (Intel Xeon).", "a crystal's HSE06 single point in VASP, after one in r²SCAN+rVV10 (12 atoms): 835 s on 32 vCPUs (AMD EPYC).", "a molecule's r²SCAN+rVV10 relaxation in VASP, and its single points in the other functionals (3 atoms): 457 s on 16 vCPUs (AMD EPYC).", "a crystal's r²SCAN+rVV10 relaxation in VASP, with steps from PET-MAD, 2 runs (12 atoms): 330 to 446 s each on 8 vCPUs (Intel Xeon)."]}